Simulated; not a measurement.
{"formula": "CsYbSe2", "space_group": "P6_3/mmc", "property": "Bader charges", "method": {"name": "r²SCAN+rVV10, with Bader's analysis of the density", "program": "our DFT code", "known_error": "In our tests on over 100 crystals, our DFT code's and VASP's mean charges of an element differed by 0.01 e in the median, and by about 0.3 e at most, in perchlorates, where our DFT code's match a calculation with all the electrons."}, "notes": ["A Bader charge is not an oxidation state: in a salt it's usually smaller, and in an alloy it also counts how the atoms share the space.", "Our own script averages the atoms' charges, and gives any maximum of the density on a bond between two like atoms of a non-metal or metalloid to those atoms.", "Electrons between the atoms, as in an electride, count as an atom's unless the density has a maximum there.", "The values leave out spin–orbit coupling.", "The remaining notes are on the crystal's structure and ground state.", "r²SCAN binds trivalent Yb too weakly, by about 0.6 eV for each Yb atom beyond its usual error, and divalent YbCl₂ by 0.4, in our tests against measurement. It also puts Yb's filled 4f levels too high, which narrows the gap of a compound of divalent Yb or closes it.", "r²SCAN+rVV10 can give a metal moments that are too large, or that the real one lacks, and can choose the wrong order."], "caution": "The crystal's structure or ground state is in some doubt; see the notes after the results.", "structure": {"cell": {"a": 4.2, "c": 16.443}, "sites": [["Cs", "2c", "1/3", "2/3", 0.25], ["Yb", "2a", 0, 0, 0], ["Se", "4f", "1/3", "2/3", 0.5915]], "relaxed_in": "r²SCAN+rVV10", "starting_structure": "a measured one from the Crystallography Open Database"}, "values": {"mean_charges_e": {"Cs": 0.77, "Yb": 1.78, "Se": -1.27}, "mean_basin_volumes_Å3": {"Cs": 36.6, "Yb": 15.6, "Se": 36.7}}, "ground_state": {"method": "r²SCAN+rVV10", "program": "our DFT code", "energy_above_hull_meV_per_atom": 1, "magnetic_order": "antiferromagnetic"}, "notes_on_the_results": {"notes": ["The remaining notes are on the crystal's structure and ground state.", "With an open 4f shell on Yb, the crystal may really have a gap: in our tests r²SCAN left none in NaYbS₂, to which HSE06 gave 2.2 eV."]}, "run_times": {"this_property": ["Our DFT code, r²SCAN+rVV10 single point with Bader charges (16 atoms, 216 k-points, spin-polarised): 2.0 min on 16 vCPUs (AMD EPYC)."]}}